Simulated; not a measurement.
{"material": "amorphous Ge₃₁Se₄₄Te₂₅", "family": "selector and phase-change alloys", "design": {"base": "Se", "second": "Ge", "second_percent": 31, "third": "Te", "third_percent": 25, "fourth": null, "fourth_percent": 0}, "nominal_atomic_percent": {"Ge": 31.0, "Se": 44.0, "Te": 25.0}, "method": "One cell of this glass, which learned potentials quenched from the melt and DFT then relaxed. One cell's values scatter about the glass's. The melts were cooled under a load, which was chosen to bring six trial glasses near their measured densities. So fast a quench leaves more disorder than a real glass has, and the composition may really crystallise or unmix. VASP then calculated the cells in r²SCAN+rVV10 at one k-point, without spin. A cell counts as relaxed if no force is over 0.15 eV/Å. A learned potential proposes how the ions follow a strain or a field, and directions in which it slides are pinned. That can leave one cell's modulus a fifth too high. The moduli are Voigt's averages, an upper bound. Neighbours are counted within 0.4 Å of the sum of their covalent radii but not across four-membered rings, and their means are over the atoms. The mean bond length averages each kind of bond's median. The formation energy is from the elements' crystals and molecules, whose runs had their own cutoff and k-meshes, with no correction. The electrons' responses are plain r²SCAN's. The spectrum is of independent electrons on a finer mesh, with the empty bands raised by HSE06's shift. Tauc's line is fitted where α is 100,000 to 400,000 per cm. The index is at 1550 nm, from that spectrum alone. The index leaves out the defects' absorption, below the Tauc gap or under 0.25 eV in r²SCAN. A nearly gapless cell's index can be a fifth from the others'.", "check_against_measurements": {"summary": "Against measurements on chalcogenide films and glasses, this method's mean error, and its root-mean-square error in a change, were: density 3% low and 4% (32 cases, and 1 with no value); Young's modulus 14% low and 20% (32 cases); index 7% high and 11% (18 cases); dielectric constant κ 4% high and 24% (8 cases, and 2 with no value); Tauc gap 22% low and 29% (27 cases). Over amorphous materials of all sorts, they were 1% high and 2% for 50 bond lengths, and 1% high and 13% for 53 coordination numbers. Between like materials the Tauc gap did no better than predicting no change. There were too few cases to judge dielectric constant κ. No formation energy or thermal conductivity was compared.", "properties": {"density": {"bar": "met", "least_change_taken_as_resolved": "10%"}, "Young's modulus": {"bar": "missed, with an error in a change of 20%, against a bar of 13% and 44% for predicting no change", "least_change_taken_as_resolved": "22%"}, "refractive index": {"bar": "missed, with an error in a change of 11%, against a bar of 3.5% and 22% for predicting no change", "least_change_taken_as_resolved": "13%"}, "mean bond length": {"bar": "missed, with an error in a change of 2.7% among films, against a bar of 2% and 22% for predicting no change", "least_change_taken_as_resolved": "4%"}, "mean coordination number": {"bar": "missed, with an error in a change of 13% (15% among films), against a bar of 10% and 69% for predicting no change", "least_change_taken_as_resolved": "17%"}}, "failed": {"Tauc gap, between like materials": "an error in a change of 29%, against a bar of 9% and 24% for predicting no change"}}, "atoms_in_the_cell": {"Ge": 31, "Se": 44, "Te": 25}, "density_g_per_cm3": 4.668, "youngs_modulus_gpa": 18.635, "mean_coordination": 2.64, "mean_bond_length_angstrom": 2.495, "formation_energy_ev_per_atom": -0.089, "static_dielectric_constant": 15.348, "refractive_index": 3.118, "tauc_gap_ev": 0.994, "bulk_modulus_gpa": 13.576, "shear_modulus_gpa": 7.329, "electronic_dielectric_constant": 9.021, "hse06_gap_between_levels_at_gamma_ev": 1.169, "failures": [], "structure_from_the_learned_potential": {"cubic_cell_side_angstrom": 14.578, "positions_angstrom": {"Ge": [[4.814, 11.715, 6.416], [14.42, 8.201, 6.149], [8.011, 12.18, 12.184], [3.916, 8.048, 1.414], [11.422, 3.505, 10.552], [3.622, 10.542, 11.089], [7.892, 0.559, 8.139], [12.713, 2.271, 14.433], [13.864, 12.099, 13.377], [14.262, 1.865, 6.068], [11.933, 9.75, 8.405], [0.788, 3.08, 12.557], [0.034, 7.148, 2.772], [9.669, 5.106, 13.199], [5.498, 14.55, 0.877], [7.548, 6.764, 10.764], [11.287, 10.94, 4.716], [13.355, 6.01, 12.102], [5.876, 5.779, 13.87], [3.569, 8.15, 6.969], [6.441, 8.242, 4.02], [4.596, 0.172, 4.617], [5.82, 2.987, 6.283], [10.928, 12.398, 1.233], [12.921, 4.938, 5.05], [12.549, 0.675, 3.769], [2.486, 14.017, 13.158], [6.491, 6.46, 7.392], [4.24, 2.397, 14.042], [14.275, 8.774, 0.039], [9.695, 12.018, 7.367]], "Se": [[12.084, 5.731, 10.116], [10.143, 0.659, 8.949], [14.214, 4.848, 3.065], [10.974, 2.778, 8.346], [8.39, 5.903, 8.709], [10.769, 3.918, 4.78], [6.405, 8.661, 6.414], [12.908, 8.606, 1.978], [4.833, 6.665, 3.13], [4.177, 2.513, 4.635], [12.231, 0.626, 6.108], [12.332, 7.167, 5.616], [7.381, 11.264, 14.278], [0.129, 1.684, 3.726], [5.25, 8.07, 14.003], [7.802, 1.64, 6.047], [1.009, 5.241, 11.61], [11.744, 11.153, 13.943], [0.964, 10.737, 14.413], [14.179, 4.095, 6.856], [9.338, 7.27, 12.268], [6.41, 1.381, 9.815], [9.957, 13.01, 5.263], [2.324, 8.485, 11.441], [1.403, 0.965, 7.415], [7.609, 12.771, 8.306], [2.746, 13.629, 3.531], [6.635, 5.071, 5.478], [4.478, 6.517, 8.624], [9.909, 9.714, 6.818], [4.643, 14.13, 6.883], [2.039, 12.741, 11.029], [1.456, 8.069, 4.419], [6.041, 5.103, 11.621], [11.532, 12.184, 8.872], [13.032, 8.354, 12.616], [3.987, 4.621, 0.18], [1.139, 7.103, 7.852], [6.448, 1.593, 13.918], [0.475, 3.194, 0.304], [13.709, 10.367, 6.678], [2.905, 1.847, 12.034], [3.36, 1.055, 1.205], [9.378, 3.252, 11.785]], "Te": [[4.954, 3.208, 8.714], [1.535, 6.905, 0.573], [0.119, 14.343, 14.369], [3.53, 10.479, 2.232], [6.465, 9.071, 10.251], [8.034, 5.039, 0.69], [5.743, 13.294, 11.402], [8.922, 10.311, 10.623], [6.785, 14.383, 3.125], [13.194, 1.787, 11.644], [0.272, 8.339, 9.956], [9.026, 7.921, 1.154], [14.094, 12.254, 10.782], [9.63, 14.557, 0.409], [9.52, 10.593, 2.502], [0.596, 13.151, 7.205], [6.242, 10.614, 2.944], [12.088, 5.02, 14.275], [12.956, 12.833, 2.827], [9.797, 14.116, 12.297], [10.842, 2.423, 2.706], [8.863, 7.322, 3.806], [3.293, 10.499, 8.368], [2.237, 11.844, 5.303], [4.928, 12.314, 13.92]]}}, "structure_relaxed_by_dft": {"cubic_cell_side_angstrom": 14.693, "positions_angstrom": {"Ge": [[4.758, 11.608, 6.579], [14.639, 8.268, 5.817], [7.641, 12.47, 12.542], [4.13, 7.957, 1.93], [10.929, 3.482, 10.717], [3.578, 10.197, 11.359], [8.247, 0.114, 8.135], [12.78, 2.149, 14.212], [14.217, 12.433, 13.151], [14.352, 1.799, 5.838], [12.445, 9.71, 8.394], [0.617, 2.815, 12.078], [0.156, 7.319, 2.264], [9.65, 5.252, 13.526], [5.267, 0.1, 1.172], [7.335, 6.831, 11.284], [11.133, 10.546, 3.983], [13.163, 5.957, 12.002], [5.915, 6.014, 14.46], [3.603, 8.286, 7.099], [6.951, 8.48, 4.542], [4.605, 0.198, 4.986], [6.236, 2.878, 6.618], [11.321, 12.57, 0.829], [13.203, 4.946, 4.732], [12.634, 0.671, 3.497], [2.495, 14.655, 13.116], [6.536, 6.453, 7.739], [4.407, 2.689, 14.53], [14.401, 8.853, 14.174], [9.893, 11.508, 7.421]], "Se": [[11.545, 5.736, 10.271], [10.511, 0.483, 8.816], [14.42, 5.009, 2.704], [10.402, 2.812, 8.481], [8.167, 5.789, 9.322], [11.03, 3.92, 4.544], [6.753, 8.7, 6.925], [13.136, 8.831, 1.511], [5.537, 6.869, 3.615], [4.437, 2.583, 5.088], [12.283, 0.593, 5.826], [12.6, 7.125, 5.455], [6.93, 11.734, 14.657], [0.059, 1.762, 3.47], [5.647, 8.307, 14.663], [7.974, 1.311, 6.094], [0.524, 5.141, 11.256], [12.086, 11.465, 13.572], [1.091, 10.765, 13.813], [14.336, 4.028, 6.609], [9.144, 7.455, 12.71], [7.18, 1.246, 9.964], [9.721, 12.195, 5.169], [2.393, 8.027, 11.295], [1.272, 0.797, 7.24], [7.802, 12.483, 8.238], [2.659, 14.009, 3.867], [7.203, 4.967, 5.996], [4.39, 6.501, 8.699], [10.141, 9.161, 7.581], [4.705, 14.006, 7.152], [2.199, 13.422, 11.001], [1.502, 8.246, 4.035], [5.805, 5.266, 12.225], [11.76, 12.068, 8.78], [12.987, 8.409, 12.273], [4.198, 4.801, 0.885], [1.199, 7.325, 7.637], [6.571, 1.648, 14.578], [0.261, 3.308, 14.452], [13.693, 10.38, 6.257], [3.309, 2.287, 12.437], [3.263, 1.374, 1.471], [9.007, 3.426, 12.169]], "Te": [[5.25, 2.596, 9.003], [1.524, 7.132, 0.051], [0.137, 14.616, 14.447], [4.096, 10.571, 2.588], [6.275, 9.089, 10.431], [8.172, 5.137, 1.038], [5.495, 13.782, 11.747], [8.569, 10.477, 11.159], [6.638, 14.444, 3.34], [12.679, 1.724, 11.438], [0.221, 8.488, 9.897], [9.174, 7.984, 1.425], [14.395, 13.02, 10.633], [9.802, 14.688, 0.289], [9.522, 10.974, 1.791], [0.401, 13.105, 7.041], [6.589, 10.921, 3.714], [12.176, 5.04, 14.285], [13.089, 12.886, 2.728], [9.659, 14.179, 12.322], [10.956, 2.468, 2.465], [9.534, 7.961, 4.165], [3.204, 10.564, 8.66], [2.215, 11.899, 5.187], [4.447, 12.809, 14.158]]}}, "run_times": ["melt and quench on a learned NEP in LAMMPS, and an anneal on PET-MAD-S 1.6, 6 runs (100 atoms): 1,242 to 1,302 s each on 4 vCPUs (AMD EPYC).", "r²SCAN+rVV10 relaxation in VASP, 6 runs (100 atoms): 890 to 2,050 s each on 16 vCPUs (AMD EPYC, Intel Xeon).", "r²SCAN response to a field in VASP, 4 runs (100 atoms): 1,478 to 4,305 s each on 16 vCPUs (AMD EPYC, Intel Xeon).", "r²SCAN+rVV10 force constants in VASP, 4 runs (100 atoms): 478 to 943 s each on 16 vCPUs (AMD EPYC, Intel Xeon).", "r²SCAN+rVV10 elastic constants in VASP, 6 runs (100 atoms): 647 to 2,067 s each on 16 vCPUs (AMD EPYC, Intel Xeon).", "HSE06 levels in VASP, 4 runs (100 atoms): 209 to 350 s each on 16 vCPUs (AMD EPYC).", "r²SCAN optical spectrum in VASP, 4 runs (100 atoms): 425 to 1,311 s each on 16 vCPUs (AMD EPYC, Intel Xeon)."]}